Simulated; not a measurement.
{"formula": "LiCrGe2O6", "space_group": "P2_1/c", "property": "the elastic constants, and the bulk, shear and Young's moduli", "method": {"name": "small strains, starting from the crystal as relaxed in PBE+U (U = 2.8 eV on Cr)", "program": "our DFT code", "run_in": "PBE+U", "as_run": ["Our DFT code strained the relaxed crystal, in PBE+U."], "in_general": "The cell is strained slightly along each independent direction, its atoms are relaxed, and the elastic constants are read from the stresses, in the ground state's own method and magnetic order. The moduli are Hill's means for a dense polycrystal at 0 K. They say how a perfect crystal gives at first, and nothing of when it yields or breaks. Our DFT code, VASP or ABINIT gives the forces and stresses, and our own scripts fit the constants to them. Outside our DFT code they also relax the atoms, and they correct VASP's stress for its cutoff."}, "notes": ["Our DFT code strained the relaxed crystal, in PBE+U."], "structure": {"cell": {"a": 9.648, "b": 8.843, "c": 5.431, "beta": 102.93}, "sites": [["Li", "4e", 0.2463, 0.0089, 0.4648], ["Cr", "4e", 0.2488, 0.6583, 0.4624], ["Ge", "4e", 0.0534, 0.1586, 0.8235], ["Ge", "4e", 0.4528, 0.1562, 0.2243], ["O", "4e", 0.1113, 0.1871, 0.1568], ["O", "4e", 0.134, 0.5046, 0.2438], ["O", "4e", 0.1378, 0.6672, 0.7442], ["O", "4e", 0.3571, 0.6667, 0.1852], ["O", "4e", 0.3812, 0.208, 0.4893], ["O", "4e", 0.3862, 0.5261, 0.6736]], "relaxed_in": "PBE+U (U = 2.8 eV on Cr)", "starting_structure": "a measured one from the Crystallography Open Database"}, "values": {"bulk_modulus_in_GPa": 96, "shear_modulus_in_GPa": 56, "Young's_modulus_in_GPa": 141}, "notes_on_the_results": {"notes": ["Elastic constants in GPa (atoms relaxed under strains of about 1%, x along a and y in the plane of a and b): C₁₁ = 179, C₁₂ = 75.8, C₁₃ = 60.6, C₂₂ = 157, C₂₃ = 53.4, C₃₃ = 155, C₄₄ = 55.7, C₅₅ = 63.2, C₆₆ = 64.2, C₁₅ = 4.0, C₂₅ = −0.5, C₃₅ = −12.7, C₄₆ = 0.9.", "A polycrystal, by Hill's mean: bulk modulus 96.0 GPa, shear modulus 56.0 GPa, Young's modulus 141 GPa, Poisson's ratio 0.26."]}, "run_times": {"this_calculation": ["Our DFT code, PBE+U relaxation in a fixed cell for the elastic constants, 9 runs (40 atoms, 54 k-points, spin-polarised): from 39 s (5 steps) to 1.7 min (6 steps) on 16 vCPUs, summing to 8.7 min."]}}